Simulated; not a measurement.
{"formula": "ErCo3Si2", "space_group": "Imma", "property": "plasma frequency and Fermi velocity", "method": {"name": "r²SCAN", "program": "Our DFT code and BoltzTraP2 26.3.1", "known_error": "In our tests on 28 metals, its plasma frequencies missed the measured ones by 13% in the median and were mostly too high, most of all in the magnets Fe and FeSn, at 1.7 and 2.6 times the measured."}, "notes": ["BoltzTraP2 interpolated the bands from 571 irreducible k-points. The sums over the Fermi surface are at 300 K, without spin–orbit coupling. The plasma frequency is Drude's, unscreened. All electrons are taken to have one mean free path λ, which isn't calculated. Correlations that make electrons heavier are left out.", "The remaining notes are on the crystal's structure and ground state.", "Er is calculated as trivalent, with its 4f electrons held in the core, so their moment and levels are left out. Its PAW file is pslibrary's, regenerated with an added f projector that was set by agreement with VASP.", "r²SCAN puts the magnetic metals Cr, Fe and Co too low in energy beside many of their compounds, so one that has been made can seem unstable, most of all where that element is among its competing phases."], "structure": {"cell": {"a": 6.781, "b": 8.943, "c": 5.183}, "sites": [["Er", "4e", 0, 0.25, 0.715], ["Co", "4c", 0.25, 0.25, 0.25], ["Co", "8f", 0.2786, 0, 0], ["Si", "8h", 0, 0.08, 0.2028]], "relaxed_in": "r²SCAN", "starting_structure": "a calculated one from the Materials Project"}, "values": {"plasma_frequency_eV": 2.63, "rms_fermi_velocity_1e5_m_per_s": 3.57, "resistivity_times_mean_free_path_1e-16_ohm_m2": 27.4, "lowest_plasma_frequency_eV": 1.83, "highest_plasma_frequency_eV": 3.72, "resistivity_times_mean_free_path_along_best_axis_1e-16_ohm_m2": 15.9, "resistivity_times_mean_free_path_along_worst_axis_1e-16_ohm_m2": 43.8}, "ground_state": {"method": "r²SCAN", "program": "our DFT code", "energy_above_hull_meV_per_atom": 15, "magnetic_order_without_4f_moments": "none"}, "notes_on_the_results": {"notes": ["The plasma frequency is 3.72 eV along a, 1.91 along c and 1.83 along b, with a root mean square of 2.63. On their own k-mesh, these sums have 0.27 states per eV and atom at the Fermi level.", "The resistivity times λ is 15.9 × 10⁻¹⁶ Ω m² along a, 42.0 along c and 43.8 along b, with a harmonic mean of 27.4."]}, "run_times": {"this_property": ["Our DFT code, r²SCAN single point with band energies, 5 runs (12 atoms, 288 k-points): from 10 s (bands at 102 k-points) to 28 s (bands at 571 k-points) on 16 vCPUs (AMD EPYC), summing to 71 s.", "BoltzTraP2, band interpolation and Boltzmann transport, 3 runs (12 atoms, 6 bands): from 4 s (102 irreducible k-points) to 6 s (571 irreducible k-points) on 4 vCPUs (AMD EPYC), summing to 15 s.", "Together these used 20 vCPU-minutes."]}}